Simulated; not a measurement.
{"formula": "PdSO4", "space_group": "C2/c", "property": "point defect", "of": {"defect": "interstitial Pd"}, "method": {"name": "r²SCAN supercell at one k-point, searched from several starting structures in PBEsol, corrected for its size, and set against HSE06's band edges", "program": "VASP 6.6.1, with our DFT code for the band edges and the permittivity, our DFT code for the search for higher spins, and pydefect 0.10.1 for the correction", "known_error": "This sort of defect wasn't checked systematically, but donors' levels deeper than 0.1 eV were 0.4 eV from measured ones on average, and anion vacancies' 0.6 eV; formation energies were 0.5 eV off for Schottky and Frenkel pairs, nearly all in halides, and a like calculation of neutral oxygen vacancies was 0.8 eV off."}, "notes": ["Charges from +4 to −2 were calculated, in a supercell of 48 atoms whose images lie 9.6 Å apart. There, at one mean-value k-point, away from Γ, VASP relaxed 21 defect structures with PBEsol, and then, with r²SCAN, the best at each charge that the defect held. A relaxation stops, often at its first step in the second functional, once it is predicted to gain under 4 meV more in the first or 8 meV in the second, and that gain is counted. One that runs out of steps may have up to 50 meV left. The size correction (after Kumagai and Oba) uses a static permittivity of 5.1 to 6.4 by axis.", "O₂ is taken as no richer than at 1000 K and 1 bar, and all else is at 0 K.", "The remaining notes are on the crystal's structure and ground state.", "In our tests on compounds of Rh, Ir, Pd, Pt or Au with oxygen or a halogen, the gap in r²SCAN was typically 30 to 50% narrower than HSE06's, which may itself be too wide."], "caution": "Some of these results are doubtful; see the notes after them.", "structure": {"cell": {"a": 7.471, "b": 6.02, "c": 7.691, "beta": 99.67}, "sites": [["Pd", "4c", 0.25, 0.25, 0], ["S", "4e", 0, 0.0779, 0.25], ["O", "8f", 0.0135, 0.2173, 0.0932], ["O", "8f", 0.1682, 0.0577, 0.7856]], "relaxed_in": "r²SCAN", "starting_structure": "a calculated one from the Materials Project"}, "values": {"host_band_gap_eV": 3.15, "stable_charges": null, "transition_levels": [{"charges": "+2/+1", "above_valence_band_eV": null, "below_conduction_band_eV": null}, {"charges": "+1/0", "above_valence_band_eV": 1.84, "below_conduction_band_eV": 1.31}, {"charges": "0/-1", "above_valence_band_eV": 2.31, "below_conduction_band_eV": 0.84}], "formation_energy_with_fermi_level_at_valence_band_top_eV": {"+2": null, "+1": 0.26, "0": 2.1, "-1": 4.42}, "formation_energy_with_fermi_level_in_mid_gap_eV": 1.84, "growth_for_these_energies": {"favours_the_defect": "most", "chemical_potentials_from_elements_at_0_K_eV": {"Pd": 0.0}, "in_equilibrium_with": ["elemental Pd"]}, "opposite_growth": {"chemical_potentials_from_elements_at_0_K_eV": {"Pd": -0.59}, "in_equilibrium_with": ["O₂ gas at 1000 K and 1 bar", "solid PdS₂O₇ from the Materials Project"], "adds_to_formation_energy_eV": 0.59}, "unpaired_electrons": {"+2": null, "+1": 1, "0": null, "-1": null}, "capture_of_a_carrier": {"charge_before": 0, "captures": "hole", "zero_phonon_line_eV": 1.84, "relaxation_energy_eV": 0.89, "mean_phonon_energy_meV": 45, "huang_rhys_factor": null, "classical_barrier_to_nonradiative_capture_eV": 0.25, "emission_peak_if_radiative_eV": 0.95, "emission_width_at_300_K_eV": 0.56}}, "ground_state": {"method": "r²SCAN", "program": "our DFT code", "energy_above_hull_meV_per_atom": 9, "magnetic_order": "none"}, "notes_on_the_results": {"notes": ["Aligned by the mean electrostatic potential, HSE06's valence-band top lies 1.03 eV below r²SCAN's, and its conduction-band bottom 0.70 eV above r²SCAN's, whose gap is 1.43 eV with the supercell's settings. Unless it is said below, a deep level stays put while those edges move, so its depth changes by that edge's shift.", "At a charge of +2, it has 2 O at 2.00 Å. At a charge of +1, with one unpaired electron and 81% of the atoms' spin on one Pd, it has 4 O at 2.22 to 2.51 Å. At a charge of 0, with two unpaired electrons and 84% of the atoms' spin on two Pd, it has 4 O at 2.27 to 2.69 Å and 1 Pd at 2.57 Å. At a charge of −1, with five unpaired electrons and 82% of the atoms' spin on four Pd, it has 4 O at 2.23 to 2.49 Å and 1 Pd at 2.71 Å.", "Where a closed shell's last filled and first empty orbitals lay close in energy and were at least partly localised, our DFT code relaxed it in r²SCAN both without spin and as a triplet. For the charge of +2, where they lay 0.24 eV apart, the triplet was then relaxed in VASP too, and there it lies no higher or lower than the closed shell. So the spin at +2 is unsure in r²SCAN. No state with opposed spins and no net moment was sought.", "At a charge of 0 the defect can capture a hole from the valence-band top, which frees 1.84 eV. The atoms then move, by 7.8 amu^½ Å in mass-weighted distance, and give 0.89 eV to phonons, so the emission peaks at 0.95 eV. Of that relaxation, 0.17 eV is the correction for the cell's size, mostly for the ions' polarisation beyond it. The motion and its forces are only those within the cell. By the forces that set off that motion, the phonons' mean energy is 45 meV, and so the Huang–Rhys factor is 20. That makes the band 0.47 eV wide at half its height in the cold, and 0.56 eV at 300 K. The two states' parabolas cross 0.25 eV up, which is the classical barrier to capture without light. Any error in HSE06's gap passes into these energies. Stiff modes rule the phonons' mean energy, and far softer ones the atoms' motion, so that Huang–Rhys factor can't be trusted. This isn't the light of a transition within Pd's own d or f shells, which wasn't calculated. In our tests in GaN, this method's emission peaks were 0.15 to 0.9 eV too low.", "Where Pd has a partly filled d or f shell, its levels are less sure, since r²SCAN misplaces such a shell. The spin isn't settled, since with four unpaired electrons the charge of 0 lies only about 0.10 eV higher than with two; and with three unpaired electrons the charge of −1 lies only about 0.07 eV higher than with five.", "This method gives each carrier all of its band edge's move from r²SCAN to HSE06, or none of it, though a carrier may really take a part. Carriers that several atoms near the defect share are given none, which may leave the calculated state too low at a charge of +2. Carriers in a wide orbital are given all of it, which raises the calculated state by 0.7 eV at a charge of −2, and may be too much. So the energy at a charge of +2 or −2 turns on that, and isn't settled. That leaves the list of stable charges and the level (+2/+1) unsettled.", "These numbers aren't settled, and are only for information. The charges that came out stable are +2, +1, 0 and −1. With the Fermi level at the valence-band top, the formation energy came out at 0.11 eV at a charge of +2 and 8.34 eV at −2. Counted from the valence-band top, the runs put the level (+2/+1) at 0.15 eV.", "The size correction reaches 2.0 eV, so the energy at a charge of +2 is less sure. Each charge's spin was chosen at a k-point that splits degenerate levels, and in PBEsol unless another came close there or a triplet was run as above, so a higher one may be the true one. Only its likeliest places were calculated, so a lower one may have been missed. Only the nearest neighbours are listed, so longer bonds may be left out. In such a compound of Pd, HSE06's gap may be too wide as well as too narrow, and the levels' depths err with it. The edges' error also passes into the formation energies of charged states, and of those with a shallow or localised carrier.", "The remaining notes are on the crystal's structure and ground state.", "The crystal lies 9 meV per atom above another structure of this formula, one from OQMD in space group P4_2/m."]}, "run_times": {"this_property": ["Our DFT code, r²SCAN single point (12 atoms, 63 k-points): 6 s on 4 vCPUs (Intel Xeon Platinum 8488C).", "Our DFT code, HSE06 single point (12 atoms, 108 k-points): 41 s on 16 vCPUs (Intel Xeon).", "Our DFT code, r²SCAN single point with band energies (12 atoms, 108 k-points, bands at 4 k-points): 6 s on 4 vCPUs (AMD EPYC 9R45).", "Our DFT code, r²SCAN DFPT Γ-point phonons, permittivity and Born charges with their ground state (12 atoms, 147 k-points, further k-points of its own for the field's response): 6.8 min on 4 vCPUs (AMD EPYC 7R43).", "pydefect, finite-size charge corrections, 26 runs: 1 to 5 s each on 4 vCPUs, summing to 65 s.", "Our DFT code, r²SCAN relaxation of a supercell's atoms, to compare its spins, 2 runs (49 atoms, 1 k-point): 88 s (3 steps) and 3.6 min (spin-polarised, 4 steps) on 4 vCPUs (Intel Xeon).", "Its runs, timed or not, include those on the perfect crystal, and any on an element, but not those behind its hull of competing phases."]}}